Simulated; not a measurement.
{"material": "OsB₂ on GaAs(110)", "family": "metallic compounds on III–V and II–VI semiconductors", "design": {"semiconductor": "GaAs", "face": "(110)", "contact": "OsB2"}, "name": "OsB₂ on GaAs(110)", "semiconductor": "GaAs", "semiconductor_face": "(110)", "contact": "OsB2", "contact_structure": "relaxed from COD 1510804", "contact_space_group": "Pmmn", "spin": "none, so any magnetic order is left out", "terminating_element": null, "segregated_element": null, "method": "Periodic cells of alternating semiconductor and contact, each with two interfaces and its own orientation of the contact, which takes the strain. The learned potential PET-MAD chose each cell's endings and arrangement. Our DFT code then relaxed all but the semiconductor's middle in r²SCAN (PAW, 480 eV). A barrier joins r²SCAN's Fermi level to the bulk's HSE06 band edges through the electrostatic potential in that middle, with spin–orbit coupling in the valence edge. It and the interface energy are means of the cell's two interfaces. The interface energy is against the bulk semiconductor and the strained contact, whose strain energy is the learned potential's, at the chemical potentials given, and against the pure element for any added atoms. A relaxation has settled once its forces are under 0.12 eV/Å and the next step promises under 0.03 eV, or once they are under 0.35 eV/Å and two steps have gained under 0.03 eV.", "check_against_measurements": {"summary": "This method failed its comparison with measurements on such contacts. Against 47 published barriers of cleanly laid contacts on III–V crystals, nearly all pure metals and two on an antimony-covered face, it was 0.30 eV off (root mean square), and 0.19 eV too low on average. The difference between two contacts on one crystal was 0.22 eV off, which is worse than the 0.17 eV of predicting none, though the difference between two semiconductors under one metal did beat that. These compounds, the ordered alloys and interface energies are unchecked. So these values are this method's, and aren't known to be a real contact's.", "properties": {}}, "notes": ["arsenic's chemical potential is against its layers as r²SCAN relaxed them, which lie much further apart than in grey arsenic", "every interface is clean and at 0 K; the search lets the outer 3 to 4 Å of each crystal mix, which for a reactive metal can take up most or all of the contact, as that may be only 11 Å thick", "the search is short and can miss the lowest arrangement, and the barriers have no image lowering or band bending", "the k-mesh is shifted to leave out the zone's centre, so states at a band's very edge aren't sampled; a negative barrier means that the Fermi level lies in the band, and its size is rough", "VASP supplied the band edges' small steps from the k-mesh to the true extrema, and the spin–orbit shift"], "electron_barrier_eV": 0.48, "hole_barrier_eV": 0.75, "hse06_band_gap_eV": 1.23, "interface_energy_J_per_m2": 1.51, "values_are": "means over the cells", "cells_without_a_result": 0, "barrier_standard_error_eV": 0.08, "barrier_standard_error_is": "from the 0.14 eV by which such a contact's cells usually scatter", "chemical_potentials_against_the_elements_eV": {"Ga": -0.45, "As": -0.45, "Os": -0.35, "B": -0.17}, "cells": [{"contact_face": "(110)", "contact_strains_percent": [3.2, -1.6], "area_angstrom2": 45.5, "formula": "As28B48Ga28Os24", "electron_barrier_eV": 0.33, "hole_barrier_eV": 0.89, "interface_energy_J_per_m2": 1.43, "k_mesh": [4, 4, 1], "largest_force_eV_per_angstrom": 0.042, "relaxation_settled": true, "thickest_mixed_layer_angstrom": 0.0, "contact_atoms": 72, "contact_atoms_over_3.6_angstrom_from_the_semiconductors": 48, "structure_from_the_learned_potential": {"lattice_angstrom": [[4.01, 5.671, 0.0], [-4.01, 5.671, 0.0], [-0.358, -3.263, 43.023]], "species": ["Os", "Os", "Os", "Os", "B", "B", "B", "B", "B", "B", "B", "B", "Os", "Os", "Os", "Os", "B", "B", "B", "B", "Ga", "Ga", "As", "As", "Ga", "Ga", "As", "As", "As", "As", "Ga", "Ga", "Ga", "Ga", "As", "As", "Ga", "As", "Ga", "As", "Ga", "As", "Ga", "As", "Ga", "As", "Ga", "As", "Ga", "As", "Ga", "As", "Ga", "As", "Ga", "As", "Ga", "As", "Ga", "As", "Ga", "As", "Ga", "As", "As", "As", "Ga", "Ga", "Ga", "Ga", "As", "As", "As", "As", "Ga", "Ga", "B", "B", "B", "B", "Os", "Os", "Os", "Os", "B", "B", "B", "B", "B", "B", "B", "B", "Os", "Os", "Os", "Os", "B", "B", "B", "B", "B", "B", "B", "B", "Os", "Os", "Os", "Os", "B", "B", "B", "B", "B", "B", "B", "B", "Os", "Os", "Os", "Os", "B", "B", "B", "B", "B", "B", "B", "B"], "cartesian_positions_angstrom": [[0.042, 8.834, -18.851], [0.042, 3.164, -18.851], [2.814, 6.028, -18.821], [-1.196, 6.028, -18.821], [0.869, 5.204, -18.387], [-3.14, 5.204, -18.387], [-2.025, 8.039, -18.37], [1.984, 8.039, -18.37], [1.976, 5.606, -16.83], [-2.034, 5.606, -16.83], [0.849, 8.404, -16.806], [0.849, 2.733, -16.806], [0.032, 4.722, -16.444], [0.032, 10.392, -16.444], [-1.183, 1.985, -16.419], [-1.183, 7.655, -16.419], [-2.005, 3.936, -16.078], [2.004, 3.936, -16.078], [0.879, 6.766, -15.91], [-3.131, 6.766, -15.91], [-0.107, 5.451, -14.064], [-0.107, 11.122, -14.064], [2.027, 7.048, -14.014], [-1.983, 7.048, -14.014], [2.009, 8.531, -12.036], [-2.0, 8.531, -12.036], [0.018, 9.905, -11.979], [0.018, 4.234, -11.979], [2.009, 7.085, -10.043], [-2.001, 7.085, -10.043], [0.003, 5.682, -10.002], [0.003, 11.352, -10.002], [2.008, 8.5, -8.021], [-2.001, 8.5, -8.022], [0.004, 4.247, -8.018], [0.004, 9.918, -8.018], [0.0, 0.0, -6.015], [-2.005, 7.088, -6.015], [0.0, 5.671, -6.015], [2.005, 7.088, -6.015], [2.005, 2.835, -4.01], [0.0, 9.924, -4.01], [-2.005, 2.835, -4.01], [0.0, 4.253, -4.01], [-4.01, 5.671, -2.005], [-2.005, 7.088, -2.005], [0.0, 5.671, -2.005], [2.005, 7.088, -2.005], [2.005, 2.835, 0.0], [0.0, 9.924, 0.0], [-2.005, 2.835, 0.0], [0.0, 4.253, 0.0], [0.0, 0.0, 2.005], [-2.005, 7.088, 2.005], [0.0, 5.671, 2.005], [2.005, 7.088, 2.005], [-2.005, 8.506, 4.01], [0.0, 9.924, 4.01], [-2.005, 2.835, 4.01], [0.0, 4.253, 4.01], [0.0, 0.0, 6.015], [-2.005, 7.088, 6.015], [0.0, 5.671, 6.015], [2.005, 7.088, 6.015], [-0.004, 4.243, 8.016], [-0.004, 9.914, 8.016], [2.0, 8.506, 8.017], [-2.01, 8.505, 8.017], [0.018, 5.694, 9.99], [0.018, 11.364, 9.99], [-2.006, 7.068, 10.018], [2.003, 7.068, 10.018], [-0.1, 4.238, 11.979], [-0.1, 9.908, 11.979], [-2.05, 8.444, 12.012], [1.959, 8.444, 12.012], [0.563, 3.003, 14.043], [0.563, 8.674, 14.043], [1.702, 5.854, 14.106], [-2.308, 5.854, 14.106], [-0.255, 5.035, 14.434], [-0.255, 10.705, 14.434], [2.506, 7.8, 14.474], [-1.504, 7.8, 14.474], [0.532, 1.355, 14.832], [0.532, 7.025, 14.832], [-2.327, 4.18, 14.84], [1.683, 4.18, 14.84], [0.546, 10.242, 16.405], [0.546, 4.572, 16.405], [-2.351, 7.404, 16.422], [1.659, 7.404, 16.422], [-0.285, 6.585, 16.87], [-0.285, 0.914, 16.87], [-1.521, 3.765, 16.873], [2.488, 3.765, 16.873], [0.547, 2.931, 17.329], [0.547, 8.602, 17.329], [1.656, 5.765, 17.335], [-2.354, 5.765, 17.335], [0.544, 6.136, 18.839], [-3.466, 6.136, 18.839], [1.665, 3.301, 18.834], [1.665, 8.972, 18.834], [-0.278, 8.146, 19.298], [-0.278, 2.476, 19.298], [2.486, 5.316, 19.309], [-1.524, 5.316, 19.309], [0.543, 4.488, 19.775], [0.543, 10.159, 19.775], [1.662, 7.328, 19.782], [-2.348, 7.328, 19.782], [0.532, 7.69, 21.276], [0.532, 2.02, 21.276], [1.654, 4.857, 21.279], [-2.356, 4.857, 21.279], [-0.29, 9.697, 21.734], [-0.29, 4.027, 21.734], [2.474, 6.877, 21.768], [-1.536, 6.877, 21.768], [0.529, 6.042, 22.215], [-3.48, 6.042, 22.215], [1.649, 8.884, 22.223], [1.649, 3.214, 22.223], [0.517, 9.247, 23.717], [0.517, 3.577, 23.717], [1.627, 6.416, 23.726], [-2.383, 6.416, 23.726]]}, "structure_relaxed_in_r2scan": {"lattice_angstrom": [[4.01, 5.671, 0.0], [-4.01, 5.671, 0.0], [-0.301, -3.296, 43.018]], "species": ["Os", "Os", "Os", "Os", "B", "B", "B", "B", "B", "B", "B", "B", "Os", "Os", "Os", "Os", "B", "B", "B", "B", "Ga", "Ga", "As", "As", "Ga", "Ga", "As", "As", "As", "As", "Ga", "Ga", "Ga", "Ga", "As", "As", "Ga", "As", "Ga", "As", "Ga", "As", "Ga", "As", "Ga", "As", "Ga", "As", "Ga", "As", "Ga", "As", "Ga", "As", "Ga", "As", "Ga", "As", "Ga", "As", "Ga", "As", "Ga", "As", "As", "As", "Ga", "Ga", "Ga", "Ga", "As", "As", "As", "As", "Ga", "Ga", "B", "B", "B", "B", "Os", "Os", "Os", "Os", "B", "B", "B", "B", "B", "B", "B", "B", "Os", "Os", "Os", "Os", "B", "B", "B", "B", "B", "B", "B", "B", "Os", "Os", "Os", "Os", "B", "B", "B", "B", "B", "B", "B", "B", "Os", "Os", "Os", "Os", "B", "B", "B", "B", "B", "B", "B", "B"], "cartesian_positions_angstrom": [[0.012, 8.827, -18.82], [0.012, 3.156, -18.82], [2.778, 6.012, -18.856], [-1.232, 6.012, -18.856], [0.847, 5.22, -18.382], [-3.163, 5.22, -18.382], [-2.057, 8.051, -18.361], [1.953, 8.051, -18.361], [1.964, 5.592, -16.817], [-2.046, 5.592, -16.817], [0.815, 8.398, -16.756], [0.815, 2.727, -16.756], [0.026, 4.73, -16.435], [0.026, 10.4, -16.435], [-1.214, 1.982, -16.395], [-1.214, 7.652, -16.395], [-2.029, 3.959, -16.073], [1.981, 3.959, -16.073], [0.849, 6.769, -15.937], [-3.161, 6.769, -15.937], [-0.042, 5.488, -14.046], [-0.042, 11.159, -14.046], [2.056, 7.057, -13.99], [-1.954, 7.057, -13.99], [2.033, 8.526, -12.024], [-1.976, 8.526, -12.024], [0.042, 9.907, -11.968], [0.042, 4.236, -11.968], [2.021, 7.089, -10.036], [-1.989, 7.089, -10.036], [0.016, 5.676, -10.0], [0.016, 11.347, -10.0], [2.015, 8.5, -8.023], [-1.994, 8.5, -8.023], [0.01, 4.253, -8.011], [0.01, 9.924, -8.011], [0.0, 0.0, -6.015], [-2.005, 7.088, -6.015], [0.0, 5.671, -6.015], [2.005, 7.088, -6.015], [2.005, 2.835, -4.01], [0.0, 9.924, -4.01], [-2.005, 2.835, -4.01], [0.0, 4.253, -4.01], [-4.01, 5.671, -2.005], [-2.005, 7.088, -2.005], [0.0, 5.671, -2.005], [2.005, 7.088, -2.005], [2.005, 2.835, 0.0], [0.0, 9.924, 0.0], [-2.005, 2.835, 0.0], [0.0, 4.253, 0.0], [0.0, 0.0, 2.005], [-2.005, 7.088, 2.005], [0.0, 5.671, 2.005], [2.005, 7.088, 2.005], [-2.005, 8.506, 4.01], [0.0, 9.924, 4.01], [-2.005, 2.835, 4.01], [0.0, 4.253, 4.01], [0.0, 0.0, 6.015], [-2.005, 7.088, 6.015], [0.0, 5.671, 6.015], [2.005, 7.088, 6.015], [-0.008, 4.256, 8.021], [-0.008, 9.927, 8.021], [1.996, 8.511, 8.012], [-2.014, 8.511, 8.012], [0.02, 5.699, 9.997], [0.02, 11.37, 9.997], [-2.005, 7.084, 9.998], [2.005, 7.084, 9.998], [-0.107, 4.248, 11.979], [-0.107, 9.918, 11.979], [-2.033, 8.426, 12.023], [1.976, 8.426, 12.023], [0.589, 3.019, 14.014], [0.589, 8.69, 14.014], [1.729, 5.855, 14.115], [-2.281, 5.855, 14.115], [-0.224, 5.049, 14.419], [-0.224, 10.72, 14.419], [2.522, 7.805, 14.467], [-1.488, 7.805, 14.467], [0.542, 1.386, 14.795], [0.542, 7.057, 14.795], [-2.296, 4.196, 14.829], [1.714, 4.196, 14.829], [0.552, 10.234, 16.397], [0.552, 4.564, 16.397], [-2.351, 7.4, 16.41], [1.658, 7.4, 16.411], [-0.28, 6.593, 16.848], [-0.28, 0.922, 16.848], [-1.528, 3.785, 16.904], [2.482, 3.785, 16.904], [0.544, 2.952, 17.328], [0.544, 8.622, 17.328], [1.652, 5.787, 17.34], [-2.358, 5.787, 17.34], [0.531, 6.1, 18.827], [-3.478, 6.1, 18.827], [1.639, 3.27, 18.831], [1.639, 8.941, 18.831], [-0.3, 8.12, 19.303], [-0.3, 2.449, 19.303], [2.466, 5.298, 19.327], [-1.544, 5.298, 19.327], [0.525, 4.489, 19.775], [0.525, 10.159, 19.775], [1.639, 7.319, 19.779], [-2.371, 7.319, 19.779], [0.523, 7.664, 21.278], [0.523, 1.993, 21.278], [1.639, 4.837, 21.275], [-2.371, 4.837, 21.275], [-0.3, 9.699, 21.74], [-0.3, 4.028, 21.74], [2.464, 6.863, 21.734], [-1.546, 6.863, 21.734], [0.528, 6.052, 22.229], [-3.482, 6.052, 22.229], [1.638, 8.887, 22.218], [1.638, 3.217, 22.218], [0.543, 9.202, 23.713], [0.543, 3.531, 23.713], [1.645, 6.36, 23.717], [-2.365, 6.36, 23.717]]}}, {"contact_face": "(010)", "contact_strains_percent": [-1.4, -1.6], "area_angstrom2": 45.5, "formula": "As26B48Ga26Os28", "electron_barrier_eV": 0.61, "hole_barrier_eV": 0.61, "interface_energy_J_per_m2": 1.36, "k_mesh": [4, 4, 1], "largest_force_eV_per_angstrom": 0.088, "relaxation_settled": true, "thickest_mixed_layer_angstrom": 0.0, "contact_atoms": 76, "contact_atoms_over_3.6_angstrom_from_the_semiconductors": 54, "structure_from_the_learned_potential": {"lattice_angstrom": [[4.01, 5.671, 0.0], [-4.01, 5.671, 0.0], [-0.01, 2.837, 41.664]], "species": ["Os", "Os", "Os", "Os", "B", "B", "B", "B", "B", "B", "B", "B", "Os", "Os", "Os", "Os", "Ga", "Ga", "As", "As", "As", "As", "Ga", "Ga", "Ga", "Ga", "As", "As", "Ga", "As", "Ga", "As", "Ga", "As", "Ga", "As", "Ga", "As", "Ga", "As", "Ga", "As", "Ga", "As", "Ga", "As", "Ga", "As", "Ga", "As", "Ga", "As", "Ga", "As", "Ga", "As", "As", "As", "Ga", "Ga", "Ga", "Ga", "As", "As", "As", "As", "Ga", "Ga", "Os", "Os", "Os", "Os", "B", "B", "B", "B", "B", "B", "B", "B", "Os", "Os", "Os", "Os", "B", "B", "B", "B", "B", "B", "B", "B", "Os", "Os", "Os", "Os", "B", "B", "B", "B", "B", "B", "B", "B", "Os", "Os", "Os", "Os", "B", "B", "B", "B", "B", "B", "B", "B", "Os", "Os", "Os", "Os", "B", "B", "B", "B", "B", "B", "B", "B"], "cartesian_positions_angstrom": [[-1.086, 7.458, -16.097], [2.923, 7.433, -16.092], [2.917, 4.601, -16.073], [-1.09, 4.604, -16.06], [0.961, 1.789, -15.174], [0.963, 7.419, -15.164], [0.971, 4.596, -15.109], [0.967, 10.268, -15.096], [-1.957, 6.027, -14.646], [2.048, 6.019, -14.63], [-1.944, 3.185, -14.627], [2.056, 3.187, -14.622], [0.003, 0.348, -13.874], [0.043, 6.032, -13.844], [0.013, 8.838, -13.817], [0.051, 3.155, -13.789], [-1.979, 7.347, -12.617], [2.034, 7.752, -12.512], [-0.681, 10.308, -11.992], [0.747, 4.635, -11.989], [-2.001, 7.028, -10.14], [2.007, 7.206, -10.062], [0.048, 5.722, -9.888], [-0.043, 11.392, -9.884], [-2.002, 8.456, -8.074], [2.009, 8.546, -8.015], [0.028, 4.23, -7.987], [-0.022, 9.899, -7.984], [0.0, 0.0, -6.015], [-2.005, 7.088, -6.015], [0.0, 5.671, -6.015], [2.005, 7.088, -6.015], [2.005, 2.835, -4.01], [0.0, 9.924, -4.01], [-2.005, 2.835, -4.01], [0.0, 4.253, -4.01], [-4.01, 5.671, -2.005], [-2.005, 7.088, -2.005], [0.0, 5.671, -2.005], [2.005, 7.088, -2.005], [2.005, 2.835, 0.0], [0.0, 9.924, 0.0], [-2.005, 2.835, 0.0], [0.0, 4.253, 0.0], [0.0, 0.0, 2.005], [-2.005, 7.088, 2.005], [0.0, 5.671, 2.005], [2.005, 7.088, 2.005], [-2.005, 8.506, 4.01], [0.0, 9.924, 4.01], [-2.005, 2.835, 4.01], [0.0, 4.253, 4.01], [0.0, 0.0, 6.015], [-2.005, 7.088, 6.015], [0.0, 5.671, 6.015], [2.005, 7.088, 6.015], [-0.026, 9.897, 7.98], [0.022, 4.226, 7.983], [2.003, 8.543, 8.015], [-2.007, 8.456, 8.073], [-0.048, 11.391, 9.878], [0.041, 5.716, 9.883], [2.0, 7.201, 10.062], [-2.007, 7.025, 10.141], [0.736, 4.639, 11.986], [-0.691, 10.312, 11.99], [2.027, 7.755, 12.513], [-1.986, 7.356, 12.615], [0.043, 3.153, 13.782], [0.006, 8.838, 13.816], [0.031, 6.032, 13.846], [-0.006, 0.35, 13.873], [2.046, 3.186, 14.618], [-1.954, 3.187, 14.628], [2.038, 6.022, 14.627], [-1.969, 6.027, 14.643], [-3.056, 4.6, 15.097], [0.957, 4.598, 15.109], [0.951, 7.421, 15.164], [0.95, 1.789, 15.175], [-1.099, 4.606, 16.059], [2.908, 4.603, 16.07], [2.915, 7.435, 16.092], [-1.094, 7.458, 16.097], [0.964, 4.6, 17.006], [0.975, 7.44, 17.029], [-3.042, 4.6, 17.004], [0.975, 1.768, 17.033], [-1.94, 8.866, 17.539], [2.072, 6.013, 17.534], [-1.938, 3.193, 17.534], [-1.934, 6.016, 17.53], [0.125, 3.187, 18.457], [0.128, 6.02, 18.455], [0.126, 8.859, 18.454], [-3.881, 6.018, 18.452], [-1.938, 8.859, 19.39], [2.074, 6.019, 19.387], [-1.94, 3.189, 19.388], [-1.938, 6.019, 19.386], [0.947, 4.605, 19.903], [0.947, 7.44, 19.9], [-3.063, 4.605, 19.903], [0.947, 1.768, 19.9], [2.896, 4.606, 20.835], [2.896, 7.442, 20.829], [-1.114, 4.606, 20.835], [-1.114, 7.441, 20.829], [0.948, 4.602, 21.762], [0.948, 7.438, 21.759], [-3.062, 4.603, 21.762], [0.948, 1.768, 21.759], [-1.937, 8.855, 22.277], [2.072, 6.024, 22.273], [-1.936, 3.184, 22.276], [-1.939, 6.024, 22.276], [0.128, 3.184, 23.209], [0.125, 6.024, 23.203], [0.128, 8.856, 23.206], [-3.884, 6.025, 23.207], [-1.936, 8.851, 24.134], [2.068, 6.032, 24.123], [-1.939, 3.178, 24.129], [-1.939, 6.029, 24.13], [0.973, 4.607, 24.629], [0.963, 7.438, 24.655], [-3.037, 4.608, 24.633], [0.967, 1.768, 24.658]]}, "structure_relaxed_in_r2scan": {"lattice_angstrom": [[4.01, 5.671, 0.0], [-4.01, 5.671, 0.0], [-0.029, 2.823, 41.653]], "species": ["Os", "Os", "Os", "Os", "B", "B", "B", "B", "B", "B", "B", "B", "Os", "Os", "Os", "Os", "Ga", "Ga", "As", "As", "As", "As", "Ga", "Ga", "Ga", "Ga", "As", "As", "Ga", "As", "Ga", "As", "Ga", "As", "Ga", "As", "Ga", "As", "Ga", "As", "Ga", "As", "Ga", "As", "Ga", "As", "Ga", "As", "Ga", "As", "Ga", "As", "Ga", "As", "Ga", "As", "As", "As", "Ga", "Ga", "Ga", "Ga", "As", "As", "As", "As", "Ga", "Ga", "Os", "Os", "Os", "Os", "B", "B", "B", "B", "B", "B", "B", "B", "Os", "Os", "Os", "Os", "B", "B", "B", "B", "B", "B", "B", "B", "Os", "Os", "Os", "Os", "B", "B", "B", "B", "B", "B", "B", "B", "Os", "Os", "Os", "Os", "B", "B", "B", "B", "B", "B", "B", "B", "Os", "Os", "Os", "Os", "B", "B", "B", "B", "B", "B", "B", "B"], "cartesian_positions_angstrom": [[-1.05, 7.466, -16.124], [2.961, 7.459, -16.104], [2.94, 4.62, -16.106], [-1.071, 4.624, -16.066], [1.012, 1.793, -15.17], [1.015, 7.455, -15.159], [1.004, 4.622, -15.126], [0.985, 10.289, -15.131], [-1.947, 6.042, -14.666], [2.081, 6.04, -14.66], [-1.946, 3.21, -14.655], [2.081, 3.205, -14.659], [0.024, 0.345, -13.858], [0.048, 6.076, -13.857], [0.029, 8.878, -13.831], [0.052, 3.158, -13.834], [-1.938, 7.368, -12.604], [2.082, 7.669, -12.535], [-0.768, 10.296, -11.982], [0.659, 4.628, -11.98], [-2.033, 7.026, -10.115], [1.981, 7.196, -10.03], [0.017, 5.72, -9.866], [-0.071, 11.371, -9.879], [-2.016, 8.455, -8.065], [1.996, 8.543, -8.003], [0.013, 4.226, -7.968], [-0.033, 9.894, -7.967], [0.0, 0.0, -6.015], [-2.005, 7.088, -6.015], [0.0, 5.671, -6.015], [2.005, 7.088, -6.015], [2.005, 2.835, -4.01], [0.0, 9.924, -4.01], [-2.005, 2.835, -4.01], [0.0, 4.253, -4.01], [-4.01, 5.671, -2.005], [-2.005, 7.088, -2.005], [0.0, 5.671, -2.005], [2.005, 7.088, -2.005], [2.005, 2.835, 0.0], [0.0, 9.924, 0.0], [-2.005, 2.835, 0.0], [0.0, 4.253, 0.0], [0.0, 0.0, 2.005], [-2.005, 7.088, 2.005], [0.0, 5.671, 2.005], [2.005, 7.088, 2.005], [-2.005, 8.506, 4.01], [0.0, 9.924, 4.01], [-2.005, 2.835, 4.01], [0.0, 4.253, 4.01], [0.0, 0.0, 6.015], [-2.005, 7.088, 6.015], [0.0, 5.671, 6.015], [2.005, 7.088, 6.015], [-0.042, 9.891, 7.966], [0.005, 4.222, 7.966], [1.988, 8.539, 8.005], [-2.025, 8.451, 8.067], [-0.085, 11.363, 9.881], [0.003, 5.712, 9.867], [1.967, 7.188, 10.031], [-2.047, 7.018, 10.116], [0.639, 4.62, 11.982], [-0.788, 10.288, 11.984], [2.061, 7.65, 12.539], [-1.957, 7.355, 12.606], [0.029, 3.146, 13.834], [0.01, 8.869, 13.83], [0.026, 6.065, 13.859], [-0.002, 0.335, 13.863], [2.061, 3.193, 14.658], [-1.969, 3.197, 14.66], [2.056, 6.028, 14.664], [-1.97, 6.03, 14.667], [-3.048, 4.607, 15.133], [0.981, 4.61, 15.128], [0.99, 7.444, 15.164], [0.991, 1.779, 15.171], [-1.095, 4.612, 16.07], [2.916, 4.61, 16.108], [2.938, 7.445, 16.109], [-1.075, 7.454, 16.123], [0.972, 4.609, 17.012], [0.988, 7.445, 17.033], [-3.02, 4.61, 17.01], [0.987, 1.776, 17.039], [-1.933, 8.874, 17.549], [2.08, 6.017, 17.547], [-1.923, 3.204, 17.543], [-1.92, 6.017, 17.544], [0.142, 3.192, 18.473], [0.148, 6.023, 18.473], [0.137, 8.856, 18.462], [-3.872, 6.03, 18.463], [-1.927, 8.871, 19.389], [2.086, 6.022, 19.388], [-1.931, 3.201, 19.382], [-1.93, 6.02, 19.383], [0.974, 4.609, 19.908], [0.972, 7.445, 19.898], [-3.034, 4.611, 19.908], [0.974, 1.774, 19.898], [2.92, 4.613, 20.84], [2.92, 7.444, 20.813], [-1.09, 4.611, 20.841], [-1.09, 7.453, 20.816], [0.971, 4.611, 21.756], [0.974, 7.445, 21.745], [-3.038, 4.609, 21.757], [0.974, 1.776, 21.747], [-1.93, 8.857, 22.272], [2.084, 6.033, 22.265], [-1.928, 3.184, 22.266], [-1.933, 6.037, 22.273], [0.138, 3.197, 23.191], [0.143, 6.026, 23.18], [0.141, 8.858, 23.182], [-3.877, 6.025, 23.189], [-1.925, 8.851, 24.114], [2.074, 6.041, 24.104], [-1.933, 3.185, 24.109], [-1.926, 6.038, 24.11], [0.981, 4.612, 24.616], [0.967, 7.444, 24.643], [-3.023, 4.611, 24.621], [0.985, 1.772, 24.645]]}}, {"contact_face": "(110)", "contact_strains_percent": [3.2, -1.6], "area_angstrom2": 68.2, "formula": "As39B72Ga39Os36", "electron_barrier_eV": 0.48, "hole_barrier_eV": 0.74, "interface_energy_J_per_m2": 1.73, "rough_electron_barriers_at_the_semiconductors_upper_and_lower_faces_from_the_field_in_its_middle_eV": [0.65, 0.32], "k_mesh": [4, 4, 1], "largest_force_eV_per_angstrom": 0.164, "relaxation_settled": true, "thickest_mixed_layer_angstrom": 0.0, "contact_atoms": 108, "contact_atoms_over_3.6_angstrom_from_the_semiconductors": 74, "structure_from_the_learned_potential": {"lattice_angstrom": [[4.01, 5.671, 0.0], [-8.019, 5.671, 0.0], [-3.138, -1.521, 41.009]], "species": ["Os", "Os", "Os", "Os", "Os", "Os", "B", "B", "B", "B", "B", "B", "B", "B", "B", "B", "B", "B", "Os", "Os", "Os", "Os", "Os", "Os", "B", "B", "B", "B", "B", "B", "Ga", "Ga", "As", "As", "Ga", "As", "As", "As", "As", "Ga", "Ga", "Ga", "Ga", "Ga", "Ga", "As", "As", "As", "Ga", "As", "Ga", "As", "Ga", "As", "Ga", "As", "Ga", "As", "Ga", "As", "Ga", "As", "Ga", "As", "Ga", "As", "Ga", "As", "Ga", "As", "Ga", "As", "Ga", "As", "Ga", "As", "Ga", "As", "Ga", "As", "Ga", "As", "Ga", "As", "Ga", "As", "Ga", "As", "Ga", "As", "As", "As", "As", "Ga", "Ga", "Ga", "Ga", "Ga", "As", "Ga", "As", "As", "As", "As", "As", "Ga", "Ga", "Ga", "B", "B", "B", "B", "B", "B", "Os", "Os", "Os", "Os", "Os", "Os", "B", "B", "B", "B", "B", "B", "B", "B", "B", "B", "B", "B", "Os", "Os", "Os", "Os", "Os", "Os", "B", "B", "B", "B", "B", "B", "B", "B", "B", "B", "B", "B", "Os", "Os", "Os", "Os", "Os", "Os", "B", "B", "B", "B", "B", "B", "B", "B", "B", "B", "B", "B", "Os", "Os", "Os", "Os", "Os", "Os", "B", "B", "B", "B", "B", "B", "B", "B", "B", "B", "B", "B"], "cartesian_positions_angstrom": [[-3.299, 2.689, -16.865], [0.319, 1.025, -16.84], [-4.595, 6.48, -16.806], [2.083, 4.598, -16.811], [-2.317, 8.607, -16.806], [-1.005, 4.815, -16.8], [-1.099, 2.587, -16.412], [-3.756, 10.164, -16.369], [-6.06, 8.156, -16.368], [-2.418, 6.377, -16.355], [0.611, 6.278, -16.362], [-4.713, 4.385, -16.329], [-3.034, 9.244, -14.847], [1.959, 3.701, -14.83], [0.588, 7.442, -14.803], [-0.372, 1.65, -14.806], [-4.7, 5.592, -14.755], [-1.732, 5.414, -14.73], [-1.806, 3.194, -14.507], [-3.072, 7.084, -14.437], [-6.202, 7.261, -14.397], [-4.415, 10.821, -14.393], [0.445, 5.32, -14.374], [-0.898, 9.137, -14.33], [-6.305, 5.074, -14.061], [0.361, 3.137, -14.107], [-0.972, 6.908, -14.048], [2.077, 6.787, -14.013], [-4.592, 8.684, -13.969], [-3.261, 4.962, -13.805], [-2.301, 8.276, -12.22], [-6.102, 8.234, -12.015], [-3.828, 4.161, -12.005], [-4.164, 9.89, -12.0], [-1.74, 2.947, -11.936], [0.247, 4.392, -11.932], [-2.027, 7.078, -10.096], [2.08, 7.142, -10.013], [-6.049, 6.993, -9.974], [-4.047, 5.644, -10.015], [0.054, 5.802, -9.973], [-4.057, 11.31, -9.948], [-1.999, 8.476, -8.047], [-6.036, 8.493, -8.01], [-1.975, 2.868, -7.996], [0.018, 4.29, -8.031], [-4.007, 4.231, -8.019], [-4.017, 9.867, -8.001], [-4.01, 5.671, -6.015], [-2.005, 7.088, -6.015], [0.0, 0.0, -6.015], [-6.015, 7.088, -6.015], [0.0, 5.671, -6.015], [-2.005, 1.418, -6.015], [-2.005, 8.506, -4.01], [-4.01, 4.253, -4.01], [2.005, 2.835, -4.01], [-4.01, 9.924, -4.01], [-2.005, 2.835, -4.01], [0.0, 4.253, -4.01], [-4.01, 5.671, -2.005], [-2.005, 7.088, -2.005], [0.0, 0.0, -2.005], [-6.015, 7.088, -2.005], [0.0, 5.671, -2.005], [-2.005, 1.418, -2.005], [-2.005, 8.506, 0.0], [-4.01, 4.253, 0.0], [2.005, 2.835, 0.0], [-4.01, 9.924, 0.0], [-2.005, 2.835, 0.0], [0.0, 4.253, 0.0], [-4.01, 5.671, 2.005], [-2.005, 7.088, 2.005], [0.0, 0.0, 2.005], [-6.015, 7.088, 2.005], [0.0, 5.671, 2.005], [-2.005, 1.418, 2.005], [-2.005, 8.506, 4.01], [-4.01, 4.253, 4.01], [2.005, 2.835, 4.01], [-4.01, 9.924, 4.01], [-2.005, 2.835, 4.01], [0.0, 4.253, 4.01], [-4.01, 5.671, 6.015], [-2.005, 7.088, 6.015], [0.0, 0.0, 6.015], [-6.015, 7.088, 6.015], [0.0, 5.671, 6.015], [-2.005, 1.418, 6.015], [-4.006, 4.19, 7.983], [0.016, 4.292, 8.032], [-4.033, 9.916, 8.047], [-6.036, 8.521, 7.99], [-1.959, 2.838, 8.022], [-2.033, 8.488, 8.033], [-4.062, 5.65, 9.906], [0.103, 5.754, 10.014], [-6.054, 7.007, 9.934], [-4.05, 11.324, 10.063], [-2.017, 6.994, 10.027], [2.05, 7.19, 10.095], [0.201, 4.313, 11.946], [-4.178, 4.269, 11.99], [-4.126, 9.766, 12.015], [-1.936, 3.084, 12.018], [-6.068, 8.169, 12.021], [-2.072, 8.335, 12.019], [-4.514, 5.285, 13.797], [-2.868, 8.901, 14.065], [0.799, 7.145, 14.111], [-0.186, 1.363, 14.112], [-1.521, 5.131, 14.135], [2.115, 3.377, 14.174], [-6.071, 6.945, 14.396], [-0.714, 8.763, 14.414], [0.646, 5.016, 14.444], [-4.288, 10.501, 14.462], [-2.891, 6.718, 14.511], [-1.642, 2.897, 14.552], [-6.092, 4.736, 14.767], [-0.765, 6.593, 14.835], [2.266, 6.451, 14.854], [-3.103, 4.603, 14.843], [-4.39, 8.355, 14.872], [0.531, 2.809, 14.892], [-1.377, 9.42, 16.363], [-6.718, 7.525, 16.409], [-3.086, 5.759, 16.411], [-0.038, 5.64, 16.43], [-4.421, 9.536, 16.418], [-1.753, 1.962, 16.473], [-3.224, 3.641, 16.844], [-6.781, 5.315, 16.841], [2.134, 5.524, 16.878], [-4.545, 7.421, 16.868], [-1.426, 7.211, 16.895], [-0.104, 3.423, 16.915], [-4.632, 5.199, 17.322], [2.059, 3.302, 17.349], [0.721, 7.089, 17.354], [-1.59, 5.099, 17.331], [-2.914, 8.88, 17.321], [-0.241, 1.308, 17.346], [-3.92, 4.258, 18.826], [-5.243, 8.039, 18.843], [1.44, 6.15, 18.854], [-1.61, 6.264, 18.843], [-2.945, 10.046, 18.821], [-0.266, 2.486, 18.856], [0.023, 7.709, 19.324], [-5.342, 5.812, 19.292], [1.369, 3.93, 19.331], [-1.753, 4.149, 19.284], [-3.071, 7.936, 19.294], [3.62, 6.046, 19.316], [-3.168, 5.712, 19.765], [-4.485, 9.495, 19.784], [-1.816, 1.933, 19.788], [-0.117, 5.6, 19.779], [-1.452, 9.382, 19.776], [-6.788, 7.496, 19.794], [-2.451, 4.77, 21.266], [-3.771, 8.553, 21.28], [-1.097, 0.995, 21.289], [-0.142, 6.777, 21.286], [-5.495, 4.883, 21.273], [1.203, 3.001, 21.295], [-2.515, 2.553, 21.767], [-3.876, 6.323, 21.73], [2.838, 4.445, 21.766], [-0.28, 4.664, 21.736], [-1.602, 8.448, 21.761], [-6.942, 6.561, 21.77], [-1.704, 6.223, 22.205], [-3.021, 10.007, 22.234], [-0.348, 2.449, 22.23], [1.354, 6.115, 22.215], [-3.996, 4.224, 22.218], [-5.314, 8.012, 22.232], [-0.987, 5.29, 23.712], [-2.303, 9.07, 23.741], [0.371, 1.516, 23.734], [1.331, 7.292, 23.727], [-4.029, 5.394, 23.717], [-5.338, 9.187, 23.73]]}, "structure_relaxed_in_r2scan": {"lattice_angstrom": [[4.01, 5.671, 0.0], [-8.019, 5.671, 0.0], [-3.121, -1.536, 41.036]], "species": ["Os", "Os", "Os", "Os", "Os", "Os", "B", "B", "B", "B", "B", "B", "B", "B", "B", "B", "B", "B", "Os", "Os", "Os", "Os", "Os", "Os", "B", "B", "B", "B", "B", "B", "Ga", "Ga", "As", "As", "Ga", "As", "As", "As", "As", "Ga", "Ga", "Ga", "Ga", "Ga", "Ga", "As", "As", "As", "Ga", "As", "Ga", "As", "Ga", "As", "Ga", "As", "Ga", "As", "Ga", "As", "Ga", "As", "Ga", "As", "Ga", "As", "Ga", "As", "Ga", "As", "Ga", "As", "Ga", "As", "Ga", "As", "Ga", "As", "Ga", "As", "Ga", "As", "Ga", "As", "Ga", "As", "Ga", "As", "Ga", "As", "As", "As", "As", "Ga", "Ga", "Ga", "Ga", "Ga", "As", "Ga", "As", "As", "As", "As", "As", "Ga", "Ga", "Ga", "B", "B", "B", "B", "B", "B", "Os", "Os", "Os", "Os", "Os", "Os", "B", "B", "B", "B", "B", "B", "B", "B", "B", "B", "B", "B", "Os", "Os", "Os", "Os", "Os", "Os", "B", "B", "B", "B", "B", "B", "B", "B", "B", "B", "B", "B", "Os", "Os", "Os", "Os", "Os", "Os", "B", "B", "B", "B", "B", "B", "B", "B", "B", "B", "B", "B", "Os", "Os", "Os", "Os", "Os", "Os", "B", "B", "B", "B", "B", "B", "B", "B", "B", "B", "B", "B"], "cartesian_positions_angstrom": [[-3.32, 2.695, -16.923], [0.3, 1.033, -16.854], [-4.607, 6.493, -16.808], [2.066, 4.605, -16.831], [-2.334, 8.615, -16.806], [-1.016, 4.816, -16.839], [-1.104, 2.594, -16.411], [-3.759, 10.177, -16.354], [-6.062, 8.176, -16.36], [-2.405, 6.372, -16.34], [0.604, 6.293, -16.363], [-4.71, 4.402, -16.334], [-3.062, 9.269, -14.823], [1.927, 3.704, -14.82], [0.569, 7.481, -14.811], [-0.411, 1.673, -14.78], [-4.701, 5.658, -14.705], [-1.727, 5.42, -14.715], [-1.849, 3.211, -14.541], [-3.011, 7.129, -14.435], [-6.297, 7.281, -14.404], [-4.446, 10.843, -14.376], [0.468, 5.377, -14.351], [-0.894, 9.181, -14.375], [-6.306, 5.113, -14.092], [0.324, 3.193, -14.073], [-0.966, 6.928, -14.05], [2.051, 6.812, -13.986], [-4.622, 8.668, -13.973], [-3.264, 5.0, -13.811], [-2.25, 8.284, -12.196], [-6.115, 8.243, -12.015], [-3.85, 4.179, -11.998], [-4.155, 9.874, -11.992], [-1.794, 2.925, -11.975], [0.195, 4.361, -11.929], [-2.018, 7.063, -10.067], [2.075, 7.149, -10.01], [-6.061, 7.004, -9.958], [-4.055, 5.651, -10.015], [0.072, 5.78, -9.972], [-4.069, 11.301, -9.955], [-2.005, 8.476, -8.042], [-6.039, 8.496, -8.008], [-1.977, 2.867, -8.002], [0.019, 4.292, -8.024], [-4.011, 4.233, -8.02], [-4.02, 9.875, -7.997], [-4.01, 5.671, -6.015], [-2.005, 7.088, -6.015], [0.0, 0.0, -6.015], [-6.015, 7.088, -6.015], [0.0, 5.671, -6.015], [-2.005, 1.418, -6.015], [-2.005, 8.506, -4.01], [-4.01, 4.253, -4.01], [2.005, 2.835, -4.01], [-4.01, 9.924, -4.01], [-2.005, 2.835, -4.01], [0.0, 4.253, -4.01], [-4.01, 5.671, -2.005], [-2.005, 7.088, -2.005], [0.0, 0.0, -2.005], [-6.015, 7.088, -2.005], [0.0, 5.671, -2.005], [-2.005, 1.418, -2.005], [-2.005, 8.506, 0.0], [-4.01, 4.253, 0.0], [2.005, 2.835, 0.0], [-4.01, 9.924, 0.0], [-2.005, 2.835, 0.0], [0.0, 4.253, 0.0], [-4.01, 5.671, 2.005], [-2.005, 7.088, 2.005], [0.0, 0.0, 2.005], [-6.015, 7.088, 2.005], [0.0, 5.671, 2.005], [-2.005, 1.418, 2.005], [-2.005, 8.506, 4.01], [-4.01, 4.253, 4.01], [2.005, 2.835, 4.01], [-4.01, 9.924, 4.01], [-2.005, 2.835, 4.01], [0.0, 4.253, 4.01], [-4.01, 5.671, 6.015], [-2.005, 7.088, 6.015], [0.0, 0.0, 6.015], [-6.015, 7.088, 6.015], [0.0, 5.671, 6.015], [-2.005, 1.418, 6.015], [-4.008, 4.232, 7.969], [0.005, 4.312, 8.036], [-4.032, 9.921, 8.033], [-6.05, 8.54, 7.986], [-1.979, 2.862, 8.012], [-2.014, 8.506, 8.03], [-4.041, 5.702, 9.892], [0.082, 5.777, 10.023], [-6.064, 7.027, 9.895], [-4.08, 11.358, 10.03], [-2.011, 7.053, 10.007], [2.027, 7.224, 10.074], [0.157, 4.3, 11.946], [-4.181, 4.362, 11.889], [-4.132, 9.825, 11.988], [-2.018, 3.105, 12.013], [-6.059, 8.204, 11.987], [-2.055, 8.453, 11.99], [-4.503, 5.182, 13.786], [-2.838, 8.824, 14.088], [0.811, 7.094, 14.132], [-0.177, 1.323, 14.103], [-1.53, 5.083, 14.113], [2.131, 3.322, 14.156], [-6.072, 6.892, 14.421], [-0.738, 8.686, 14.52], [0.623, 4.956, 14.444], [-4.254, 10.459, 14.462], [-2.881, 6.645, 14.522], [-1.623, 2.845, 14.534], [-6.075, 4.697, 14.75], [-0.761, 6.538, 14.844], [2.29, 6.387, 14.81], [-3.108, 4.553, 14.826], [-4.376, 8.307, 14.858], [0.545, 2.77, 14.888], [-1.373, 9.377, 16.401], [-6.721, 7.493, 16.413], [-3.096, 5.719, 16.409], [-0.046, 5.606, 16.44], [-4.415, 9.486, 16.415], [-1.763, 1.916, 16.461], [-3.201, 3.618, 16.881], [-6.776, 5.285, 16.853], [2.14, 5.489, 16.894], [-4.524, 7.394, 16.921], [-1.423, 7.17, 16.952], [-0.096, 3.388, 16.94], [-4.613, 5.166, 17.341], [2.073, 3.27, 17.362], [0.734, 7.058, 17.366], [-1.577, 5.068, 17.356], [-2.895, 8.855, 17.342], [-0.228, 1.274, 17.36], [-3.936, 4.235, 18.84], [-5.254, 8.018, 18.858], [1.424, 6.126, 18.856], [-1.624, 6.216, 18.861], [-2.955, 10.01, 18.829], [-0.274, 2.448, 18.865], [0.027, 7.686, 19.359], [-5.358, 5.791, 19.305], [1.369, 3.908, 19.354], [-1.759, 4.118, 19.321], [-3.059, 7.915, 19.33], [3.625, 6.019, 19.336], [-3.161, 5.687, 19.784], [-4.468, 9.469, 19.805], [-1.8, 1.9, 19.806], [-0.1, 5.58, 19.795], [-1.439, 9.366, 19.793], [-6.774, 7.48, 19.813], [-2.46, 4.759, 21.281], [-3.775, 8.543, 21.298], [-1.097, 0.979, 21.3], [-0.138, 6.753, 21.296], [-5.497, 4.854, 21.284], [1.207, 2.975, 21.31], [-2.496, 2.544, 21.781], [-3.886, 6.308, 21.727], [2.844, 4.436, 21.774], [-0.27, 4.644, 21.738], [-1.595, 8.432, 21.774], [-6.92, 6.548, 21.79], [-1.678, 6.205, 22.213], [-2.999, 9.997, 22.266], [-0.321, 2.432, 22.256], [1.378, 6.109, 22.239], [-3.976, 4.217, 22.234], [-5.292, 8.012, 22.253], [-0.994, 5.278, 23.716], [-2.31, 9.065, 23.759], [0.372, 1.512, 23.759], [1.332, 7.272, 23.737], [-4.025, 5.381, 23.723], [-5.335, 9.171, 23.749]]}}], "notes_on_the_results": {"notes": ["the chemical potentials given are in the middle of the range that the two crystals allow; the search could add or remove atoms at those, as if from a reservoir, and the interface energy includes what that gained; had the two crystals been their only source, with pure elements left over, the same cells would give about 1.6 J/m², or less if those elements reacted in turn", "the calculated gap is 0.2 to 0.4 eV narrower than the measured one"]}, "run_times": ["structure search with the learned potential PET-MAD, 5 runs (128 to 195 atoms): 658 to 1,219 s each on 16 vCPUs (AMD EPYC).", "r²SCAN relaxation in our DFT code, 3 runs (128 to 186 atoms): 156 to 619 s each on 16 vCPUs (AMD EPYC, Intel Xeon).", "r²SCAN single point in our DFT code (128 atoms): 466 s on 16 vCPUs (AMD EPYC).", "r²SCAN single point in our DFT code (128 atoms): 145 s on 16 vCPUs (Intel Xeon).", "r²SCAN single point in our DFT code (186 atoms): 356 s on 60 vCPUs (AMD EPYC)."]}